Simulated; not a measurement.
{"formula": "Sr4SeS3", "space_group": "C2/m", "property": "point defect", "of": {"defect": "S vacancy", "site": ["S", "2d", 0, 0.5, 0.5]}, "method": {"name": "HSE06 supercell at one k-point, with the atoms held where r²SCAN+rVV10 left them after a search in PBEsol, and corrected for its size", "program": "VASP 6.6.1, with our DFT code for the band gap and the permittivities, and pydefect 0.10.1 for the correction", "known_error": "Seven anion vacancies' levels were 0.5 eV from measured ones on average."}, "notes": ["The remaining notes are on the crystal's structure and ground state.", "The gap in r²SCAN+rVV10 is typically 20 to 30% too narrow, by our tests."], "caution": "Some of these results are doubtful; see the notes after them.", "structure": {"cell": {"a": 14.241, "b": 4.293, "c": 7.44, "beta": 100.04}, "sites": [["Sr", "4i", 0.1255, 0, 0.3804], ["Sr", "4i", 0.3714, 0, 0.129], ["Se", "2a", 0, 0, 0], ["S", "2d", 0, 0.5, 0.5], ["S", "4i", 0.2514, 0, 0.7491]], "relaxed_in": "r²SCAN+rVV10", "starting_structure": "a calculated one from the Materials Project"}, "values": {"host_band_gap_eV": 3.27, "stable_charges": [2, 1, 0], "further_charges_may_be_stable": true, "transition_levels": [{"charges": "+2/+1", "above_valence_band_eV": 1.68, "below_conduction_band_eV": 1.59}, {"charges": "+1/0", "above_valence_band_eV": 2.76, "below_conduction_band_eV": 0.51}]}, "ground_state": {"method": "r²SCAN+rVV10", "program": "our DFT code", "energy_above_hull_meV_per_atom": 5, "magnetic_order": "none"}, "notes_on_the_results": {"notes": ["Charges from +2 to 0 were calculated, in a supercell of 48 atoms whose images lie 11.4 Å apart. There, at one mean-value k-point, away from Γ, VASP relaxed seven defect structures with PBEsol, and then, with r²SCAN+rVV10, the best at each charge that the defect held. A relaxation stops, often at its first step in the second functional, once it is predicted to gain under 4 meV more in the first or 8 meV in the second, and that gain is counted. One that runs out of steps may have up to 50 meV left. The size correction (after Kumagai and Oba) uses a static permittivity of 10.3. Of two sites it is on the one that is lowest at a charge of +2, by 0.15 eV in PBEsol. Its other charges were started only there, and on another site its levels may differ.", "VASP then ran HSE06 on three of the defect's structures and on the perfect cell, with the atoms held. Those are the states that were stable in r²SCAN or might become so, and the hybrid hasn't tested any other charge. The valence-band top is the perfect cell's highest level, moved by r²SCAN's step from its k-point to the true top, and the gap of 3.3 eV is HSE06's by our DFT code.", "As the Fermi level rises through the gap, the defect's charge goes from +2 to +1, then 0. (+2/+1) lies 1.68 eV above the valence-band top and 1.59 eV below the conduction-band bottom. (+1/0) lies 2.76 eV above the valence-band top and 0.51 eV below the conduction-band bottom. No negative state was found to be stable in the gap.", "Counting from the valence-band top, the study from r²SCAN+rVV10's energies, in the same gap, has (+2/+1) at 1.53 eV; (+1/0) at 2.77 eV.", "At a charge of +2, its 6 nearest Sr (at first 3.03 Å away) move about 0.25 Å outwards. At a charge of +1, with one unpaired electron and 66% of the atoms' spin on six Sr, its 6 nearest Sr (at first 3.03 Å away) move about 0.1 Å outwards. At a charge of 0, its 6 nearest Sr (at first 3.03 Å away) move by under 0.05 Å on average.", "No run was made at a negative charge, since the search stops where PBEsol shows no level of the defect's own for more electrons, so such a state isn't ruled out.", "HSE06 often makes so wide a gap too narrow, by a few tenths of an eV or, in the widest, by over 2 eV, so levels may lie further from one edge or both than is given, and one just inside the true gap may be missed."]}, "run_times": {"this_property": ["Our DFT code, r²SCAN single point, 2 runs (8 atoms): 8 s (48 k-points) and 12 s (200 k-points) on 4 vCPUs (AMD EPYC).", "Our DFT code, r²SCAN single point with band energies, 3 runs (8 atoms, 48 k-points): from 8 s (bands at 15 k-points) to 19 s (bands at 97 k-points) on 4 vCPUs (AMD EPYC), summing to 37 s.", "Our DFT code, HSE06 single point (8 atoms, 48 k-points): 23 s on 16 vCPUs (AMD EPYC).", "Our DFT code, r²SCAN single point with band energies (8 atoms, 80 k-points, bands at 4 k-points): 8 s on 4 vCPUs (AMD EPYC 9R45).", "Our DFT code, r²SCAN DFPT Γ-point phonons, permittivity and Born charges with their ground state (8 atoms, 48 k-points, further k-points of its own for the field's response): 2.2 min on 4 vCPUs (Intel Xeon Platinum 8488C).", "pydefect, finite-size charge corrections, 9 runs: 1 to 4 s each on 4 vCPUs, summing to 22 s.", "Its runs, timed or not, include those on the perfect crystal, and the semilocal search for the defect's structures."]}}